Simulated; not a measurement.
{"material": "amorphous SiO₂/largely crystalline HfO₂ with an oxide layer of 75% Li and 25% Ga", "family": "dipole layers between amorphous silica and largely crystalline hafnia", "design": {"dopant": "Li", "codopant": "Ga", "share": 25}, "added_cations_1e14_per_cm2": {"Ga": 1.81, "Li": 5.44}, "method": "Learned potentials made this structure. NEP89 quenched the two films, and PET-MAD relaxed them, and then, with every mass set to 25 u, melted the middle of the stack at 5000 K, held it at 3200 K for 4.5 ps, cooled it to 1400 K in 9 ps and then to 100 K, and relaxed it. r²SCAN at 500 eV (PAW, Γ point, dipole correction) then relaxed it for up to 12 steps, towards 0.12 eV/Å. Atoms tagged 0 stayed where the potentials put them, and those tagged 2 moved as one body. The undoped stacks' and crystalline oxides' values were calculated beforehand in the DFT code, with the same PAW files. A threshold shift is the vacuum step of a blank, which is the same stack with a layer of HfO₂, less this stack's.", "check_against_measurements": "This method missed its check: for six elements, differences between mean shifts were 0.32 V off, where 0.25 was allowed and predicting no change gives 0.44. That supports a large change's direction, and not its size. The other quantities are unchecked. No measured shift was compared for Ga. No measured shift was compared for Li.", "limits": "There is no silicon channel, gate metal or fixed charge, and the layer was put at the interface by hand. The potentials have no explicit long-range electrostatics. PET-MAD's energies favour large dipoles more than r²SCAN's do, so it probably exaggerates differences between layers. The slab's free faces can set its gap. The melt's height is fixed by an assumed volume for each oxide, which the added thickness mostly repeats.", "note": "This is one small glass. Its step scatters from glass to glass by 0.6 to 1.2 V, depending on the layer, so only the mean of many is a prediction. A state's shares are as the DFT code divides it among the atoms, and another division would give other shares.", "zero_of_the_shifts": "The blank only adds HfO₂ to HfO₂, which should shift nothing, yet its vacuum step lies 0.26 ± 0.05 V from that of the stack with no layer, for an unknown cause. So the zero of these shifts is unsure by about that much, and those from the blank were mostly more negative than the measured ones.", "threshold_shift_of_all_cells_V": {"mean": -0.715, "standard_error": 0.075, "cells": 126, "mean_from_the_stack_with_no_layer": -0.449}, "r2SCAN": {"vacuum_step_hafnia_less_silica_eV": -0.573, "slab_gap_eV": 4.439, "highest_filled_state_shares": {"Si": 0.0, "O": 0.95, "Hf": 0.04, "Li": 0.0, "Ga": 0.0}, "lowest_empty_state_shares": {"Si": 0.04, "O": 0.51, "Hf": 0.36, "Li": 0.03, "Ga": 0.07}, "threshold_shift_V": -1.222, "largest_force_left_eV_per_angstrom": 0.095, "dopants": {"Ga": {"effective_coordination_number": 3.97, "oxygen_bond_angstrom": 1.844, "share_of_its_oxygens_on_Si": 0.43, "share_of_its_oxygens_on_Hf": 0.57}, "Li": {"effective_coordination_number": 2.99, "oxygen_bond_angstrom": 1.981, "share_of_its_oxygens_on_Si": 0.74, "share_of_its_oxygens_on_Hf": 0.63}}, "Si_O_Si_bridges": 40, "oxygens_on_one_Si": 16, "O_O_bonds": 0}, "structure_from_the_learned_potentials": {"cell_angstrom": [10.5, 10.5, 28.0], "elements": "Si O O Si O O Si O O O O O O O O O O O Si Si O Si O O O O Si Si O O Si O O Si Si O Si O Si Si O O O O Si Si O O O O O O O Si Si O O O Si Si Si O O Si O O O Si O O O Si O O O O Hf O O O O Hf O O O O Hf O O O O O O Hf O Hf O O Hf O O O O Hf Hf Hf Hf Hf O Hf Hf Hf Hf O Hf Hf Hf O Hf O O O O Hf O Hf O O O O O O O O O O Hf O O Hf O Hf O O O O Li O Ga Li O Li O Li Li O Li Ga", "tags": "00100110100011011001000010011011101100100111100001101101110010010111010111121121111211222212122221221222112121112122112211122111221212221122211211111111111111", "positions_angstrom": [[9.808, 4.388, 6.228], [6.827, 3.411, 8.022], [7.841, 5.046, 12.405], [0.954, 9.727, 6.675], [6.502, 7.398, 5.679], [4.856, 6.704, 10.122], [2.99, 4.523, 9.412], [2.878, 5.903, 8.584], [8.476, 7.652, 10.023], [0.759, 0.532, 5.69], [5.803, 4.938, 6.231], [9.678, 7.114, 7.683], [8.623, 6.961, 14.069], [7.732, 0.516, 16.485], [9.866, 4.404, 7.842], [3.042, 8.388, 9.419], [1.761, 9.649, 11.726], [4.779, 7.23, 7.516], [6.358, 0.833, 6.663], [9.778, 7.739, 11.063], [8.28, 4.0, 5.834], [10.03, 7.358, 6.12], [0.396, 3.266, 5.735], [7.738, 0.859, 7.562], [6.44, 4.238, 10.449], [0.888, 8.255, 5.994], [6.811, 3.658, 6.425], [9.144, 5.746, 13.145], [5.441, 9.893, 10.763], [4.859, 0.7, 7.379], [10.355, 3.951, 9.3], [4.965, 5.919, 12.633], [6.862, 9.303, 14.642], [3.263, 0.778, 7.814], [5.795, 3.28, 9.273], [3.392, 4.738, 10.988], [3.914, 7.117, 8.859], [10.159, 9.804, 7.697], [7.585, 0.248, 14.892], [6.037, 6.415, 6.874], [4.265, 3.652, 8.84], [10.346, 1.16, 12.131], [5.732, 1.859, 10.007], [1.465, 4.075, 9.343], [3.992, 6.219, 11.426], [0.844, 1.93, 6.54], [7.196, 6.24, 8.033], [6.655, 10.052, 5.682], [10.175, 5.834, 5.553], [4.136, 1.323, 12.166], [9.163, 4.699, 10.158], [2.39, 1.992, 7.103], [0.629, 7.889, 10.2], [4.665, 0.75, 10.63], [7.415, 8.677, 6.076], [10.015, 6.414, 11.963], [10.354, 2.514, 10.003], [3.391, 0.86, 9.481], [9.21, 0.554, 8.209], [8.287, 7.394, 8.451], [1.432, 1.603, 15.443], [6.299, 2.237, 5.818], [8.869, 8.301, 5.432], [2.084, 8.392, 10.773], [10.222, 1.77, 7.74], [8.222, 2.566, 11.451], [9.838, 4.581, 13.976], [7.947, 4.142, 11.08], [7.6, 8.695, 7.719], [8.908, 0.453, 9.828], [2.43, 9.941, 7.343], [9.439, 1.602, 10.921], [9.477, 2.323, 18.182], [2.542, 5.593, 14.41], [7.211, 7.586, 17.041], [6.269, 8.889, 22.557], [4.577, 6.515, 18.426], [1.9, 7.738, 17.392], [2.771, 8.891, 22.559], [9.827, 7.583, 18.224], [0.214, 2.682, 15.417], [1.901, 7.191, 15.443], [1.712, 3.122, 18.107], [4.516, 6.486, 20.554], [4.606, 2.31, 17.797], [2.779, 7.236, 11.717], [4.514, 2.488, 22.13], [9.767, 6.45, 22.515], [1.018, 9.21, 20.745], [2.767, 3.637, 22.568], [1.136, 0.588, 16.674], [6.265, 1.195, 22.501], [9.814, 10.353, 18.876], [2.768, 10.326, 21.025], [1.01, 1.24, 20.545], [6.27, 10.326, 21.028], [4.513, 1.235, 20.545], [0.742, 8.421, 14.486], [9.769, 10.33, 21.031], [9.769, 8.893, 22.563], [9.775, 5.143, 18.964], [4.518, 9.208, 20.739], [8.018, 1.239, 20.549], [4.519, 7.742, 22.135], [0.776, 1.457, 18.468], [8.191, 0.877, 18.36], [1.015, 2.488, 22.135], [4.581, 1.612, 14.219], [6.262, 3.637, 22.558], [0.902, 6.31, 18.401], [8.25, 6.37, 18.408], [0.17, 9.894, 13.298], [8.02, 7.742, 22.136], [4.379, 5.34, 16.707], [6.266, 5.077, 21.034], [2.766, 5.077, 21.041], [4.471, 0.346, 18.079], [9.066, 0.299, 14.232], [1.018, 7.744, 22.14], [9.766, 1.198, 22.506], [4.658, 0.032, 16.004], [2.875, 5.4, 18.846], [4.835, 3.554, 14.104], [9.768, 5.08, 21.042], [8.021, 6.488, 20.553], [5.456, 8.558, 15.94], [2.914, 2.388, 15.588], [2.667, 0.149, 18.893], [8.018, 3.962, 20.748], [8.022, 9.211, 20.743], [0.896, 5.524, 16.497], [2.768, 6.449, 22.511], [6.298, 0.101, 18.897], [2.764, 1.195, 22.496], [1.017, 3.964, 20.753], [6.271, 6.446, 22.506], [4.462, 5.543, 14.574], [3.823, 7.74, 15.151], [4.513, 3.959, 20.743], [8.016, 2.491, 22.135], [9.765, 3.639, 22.567], [3.338, 3.616, 17.234], [4.738, 8.426, 17.851], [1.014, 6.491, 20.557], [8.553, 5.194, 16.558], [6.283, 5.608, 18.885], [7.034, 7.894, 13.408], [6.089, 6.752, 14.879], [10.136, 4.393, 15.799], [0.426, 9.096, 17.738], [1.622, 0.808, 14.041], [2.118, 0.99, 12.044], [9.391, 8.963, 12.014], [9.725, 2.265, 13.753], [5.19, 3.989, 12.196], [6.513, 1.324, 14.246], [7.187, 9.674, 10.353], [7.748, 6.544, 15.601]]}, "structure_after_r2SCAN": {"cell_angstrom": [10.5, 10.5, 28.0], "elements": "Si O O Si O O Si O O O O O O O O O O O Si Si O Si O O O O Si Si O O Si O O Si Si O Si O Si Si O O O O Si Si O O O O O O O Si Si O O O Si Si Si O O Si O O O Si O O O Si O O O O Hf O O O O Hf O O O O Hf O O O O O O Hf O Hf O O Hf O O O O Hf Hf Hf Hf Hf O Hf Hf Hf Hf O Hf Hf Hf O Hf O O O O Hf O Hf O O O O O O O O O O Hf O O Hf O Hf O O O O Li O Ga Li O Li O Li Li O Li Ga", "tags": "00100110100011011001000010011011101100100111100001101101110010010111010111121121111211222212122221221222112121112122112211122111221212221122211211111111111111", "positions_angstrom": [[9.808, 4.388, 6.228], [6.827, 3.411, 8.022], [7.887, 4.994, 12.407], [0.954, 9.727, 6.675], [6.502, 7.398, 5.679], [4.85, 6.656, 10.109], [2.974, 4.509, 9.385], [2.878, 5.903, 8.584], [8.504, 7.594, 10.025], [0.759, 0.532, 5.69], [5.803, 4.938, 6.231], [9.678, 7.114, 7.683], [8.788, 6.794, 14.11], [7.789, 0.337, 16.454], [9.866, 4.404, 7.842], [3.055, 8.388, 9.411], [1.763, 9.604, 11.683], [4.779, 7.23, 7.516], [6.358, 0.833, 6.663], [9.819, 7.636, 11.053], [8.28, 4.0, 5.834], [10.03, 7.358, 6.12], [0.396, 3.266, 5.735], [7.738, 0.859, 7.562], [6.429, 4.185, 10.47], [0.888, 8.255, 5.994], [6.811, 3.658, 6.425], [9.244, 5.606, 13.124], [5.471, 9.847, 10.671], [4.859, 0.7, 7.379], [10.353, 3.912, 9.29], [4.984, 5.779, 12.585], [6.974, 9.117, 14.611], [3.263, 0.778, 7.814], [5.79, 3.264, 9.266], [3.337, 4.706, 10.966], [3.914, 7.117, 8.859], [10.159, 9.804, 7.697], [7.658, 0.077, 14.865], [6.037, 6.415, 6.874], [4.265, 3.652, 8.84], [10.354, 1.079, 12.131], [5.74, 1.823, 9.952], [1.465, 4.03, 9.26], [3.997, 6.158, 11.417], [0.844, 1.93, 6.54], [7.196, 6.24, 8.033], [6.655, 10.052, 5.682], [10.175, 5.834, 5.553], [4.187, 1.247, 12.116], [9.133, 4.633, 10.132], [2.39, 1.992, 7.103], [0.662, 7.806, 10.18], [4.693, 0.702, 10.58], [7.415, 8.677, 6.076], [10.082, 6.294, 11.924], [10.382, 2.489, 10.029], [3.39, 0.845, 9.471], [9.21, 0.554, 8.209], [8.287, 7.394, 8.451], [1.56, 1.431, 15.39], [6.299, 2.237, 5.818], [8.869, 8.301, 5.432], [2.103, 8.341, 10.757], [10.222, 1.77, 7.74], [8.225, 2.51, 11.447], [9.928, 4.386, 13.89], [7.941, 4.084, 11.086], [7.6, 8.695, 7.719], [8.918, 0.433, 9.824], [2.43, 9.941, 7.343], [9.461, 1.562, 10.932], [9.62, 2.058, 18.147], [2.627, 5.404, 14.355], [7.255, 7.297, 17.024], [6.398, 8.604, 22.494], [4.736, 6.26, 18.37], [1.964, 7.528, 17.324], [2.9, 8.606, 22.496], [9.908, 7.306, 18.164], [0.34, 2.5, 15.354], [1.979, 7.008, 15.378], [1.828, 2.864, 18.045], [4.644, 6.201, 20.492], [4.721, 2.095, 17.775], [2.818, 7.212, 11.715], [4.643, 2.203, 22.068], [9.896, 6.165, 22.453], [1.146, 8.925, 20.683], [2.896, 3.351, 22.506], [1.269, 0.382, 16.586], [6.394, 0.91, 22.439], [9.938, 10.082, 18.795], [2.897, 10.04, 20.962], [1.138, 0.955, 20.483], [6.398, 10.041, 20.966], [4.642, 0.95, 20.482], [0.862, 8.279, 14.408], [9.898, 10.045, 20.969], [9.898, 8.608, 22.501], [9.91, 4.871, 18.893], [4.647, 8.923, 20.677], [8.147, 0.954, 20.487], [4.648, 7.457, 22.072], [0.919, 1.185, 18.412], [8.32, 0.636, 18.323], [1.144, 2.203, 22.073], [4.659, 1.454, 14.178], [6.391, 3.352, 22.496], [1.014, 6.073, 18.338], [8.366, 6.066, 18.355], [0.244, 9.782, 13.286], [8.149, 7.457, 22.073], [4.523, 5.11, 16.643], [6.394, 4.791, 20.972], [2.895, 4.792, 20.978], [4.599, 0.125, 18.051], [9.151, 0.155, 14.235], [1.147, 7.459, 22.078], [9.894, 0.912, 22.443], [4.77, -0.176, 15.973], [3.015, 5.137, 18.761], [4.921, 3.386, 14.048], [9.896, 4.795, 20.979], [8.15, 6.203, 20.491], [5.548, 8.353, 15.901], [3.042, 2.199, 15.554], [2.789, -0.109, 18.832], [8.147, 3.677, 20.686], [8.15, 8.926, 20.68], [0.992, 5.321, 16.424], [2.897, 6.164, 22.449], [6.422, -0.173, 18.847], [2.892, 0.91, 22.434], [1.146, 3.678, 20.691], [6.4, 6.161, 22.443], [4.545, 5.374, 14.534], [3.913, 7.526, 15.117], [4.642, 3.674, 20.681], [8.145, 2.205, 22.073], [9.894, 3.354, 22.505], [3.462, 3.407, 17.228], [4.837, 8.172, 17.796], [1.142, 6.206, 20.495], [8.654, 4.939, 16.486], [6.407, 5.297, 18.834], [7.193, 7.704, 13.419], [6.205, 6.57, 14.782], [10.242, 4.193, 15.723], [0.464, 8.824, 17.639], [1.735, 0.666, 13.969], [2.155, 0.932, 12.022], [9.437, 8.841, 12.025], [9.792, 2.146, 13.739], [5.088, 3.83, 12.137], [6.585, 1.137, 14.199], [7.237, 9.64, 10.412], [7.825, 6.304, 15.57]]}, "run_times": ["melt and quench of 2 cells with the learned potential PET-MAD, 64 runs (158 atoms): 2,067 to 6,569 s each on 4 vCPUs (AMD EPYC, Intel Xeon).", "r²SCAN relaxation, 126 runs (158 atoms): 96 to 869 s each on 16 vCPUs (AMD EPYC, Intel Xeon).", "HSE06 single point, 4 runs (158 atoms): 362 to 880 s each on 16 vCPUs (AMD EPYC, Intel Xeon)."]}